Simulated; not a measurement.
{"formula": "K6ZnBi5", "space_group": "Pmmn", "property": "Bader charges", "method": {"name": "r²SCAN+rVV10, with Bader's analysis of the density", "program": "our DFT code", "known_error": "In our tests on over 100 crystals, our DFT code's and VASP's mean charges of an element differed by 0.01 e in the median, and by about 0.3 e at most, in perchlorates, where our DFT code's match a calculation with all the electrons."}, "notes": ["Sites are numbered by element in the order of the structure's list, and are given only where an element's atoms differ by 0.05 e or more.", "A Bader charge is not an oxidation state: in a salt it's usually smaller, and in an alloy it also counts how the atoms share the space.", "Our own script averages the atoms' charges, and gives any maximum of the density on a bond between two like atoms of a non-metal or metalloid to those atoms.", "Electrons between the atoms, as in an electride, count as an atom's unless the density has a maximum there.", "The values leave out spin–orbit coupling."], "structure": {"origin_choice": 2, "cell": {"a": 5.477, "b": 15.207, "c": 11.477}, "sites": [["K", "2a", 0.25, 0.25, 0.1072], ["K", "2a", 0.25, 0.25, 0.7532], ["K", "4e", 0.25, 0.1181, 0.4393], ["K", "4e", 0.25, 0.518, 0.8153], ["Zn", "2b", 0.25, 0.75, 0.4615], ["Bi", "2b", 0.25, 0.75, 0.6927], ["Bi", "4e", 0.25, 0.6016, 0.3316], ["Bi", "4e", 0.25, 0.6504, 0.0812]], "relaxed_in": "r²SCAN+rVV10", "starting_structure": "a calculated one from the Materials Project"}, "values": {"mean_charges_e": {"K": 0.75, "Zn": -0.02, "Bi": -0.89}, "charges_of_unlike_sites_e": {"Bi1": -1.41, "Bi2": -0.88, "Bi3": -0.64}, "mean_basin_volumes_Å3": {"K": 25.4, "Zn": 24.8, "Bi": 59.7}}, "ground_state": {"method": "r²SCAN+rVV10", "program": "our DFT code", "energy_above_hull_meV_per_atom": 0, "magnetic_order": "none"}, "notes_on_the_results": {"notes": ["The remaining notes are on the crystal's structure and ground state.", "Spin–orbit coupling takes the ground state's density of states at the Fermi level from 0.21 to 0.15 per eV per atom."]}, "run_times": {"this_property": ["Our DFT code, r²SCAN+rVV10 single point with Bader charges (24 atoms, 120 k-points): 53 s on 16 vCPUs (AMD EPYC)."]}}